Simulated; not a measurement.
{"formula": "HgSbAs", "space_group": "R3m", "property": "vacancy", "of": {"defect": "As vacancy", "charge": 0}, "method": {"name": "r²SCAN+rVV10 supercell, relaxed in a fixed cell", "program": "dft", "known_error": "In 25 pure metals the vacancy's energy was 0.3 eV from the measured one on average and up to 1.1 eV off; no alloy or metallic compound was checked, and of magnetic compounds only two oxides, whose O vacancies were 0.3 and 0.9 eV too high."}, "notes": ["It is in a supercell of 48 atoms that repeats every 11.1 Å.", "Its cell was run without spin, so no moment was looked for.", "In the compound the chemical potential of As is at most its element's, and wherever it is lower, the vacancy costs less by as much.", "The values leave out spin–orbit coupling."], "caution": "The crystal's structure or ground state is in some doubt; see the notes after the results.", "structure": {"cell": {"a": 3.864, "c": 19.985}, "sites": [["Hg", "3a", 0, 0, 0], ["Sb", "3a", 0, 0, 0.4699], ["As", "3a", 0, 0, 0.2113]], "relaxed_in": "r²SCAN+rVV10", "starting_structure": "a calculated one from the Alexandria database"}, "values": {"formation_energy_with_its_atom_put_in_its_element_eV": 1.13, "the_same_with_no_atom_moved_eV": 1.36, "element_as": "grey As (space group R-3m)", "change_of_net_moment_muB": null}, "ground_state": {"method": "r²SCAN+rVV10", "program": "dft", "energy_above_hull_meV_per_atom": 75, "magnetic_order": "none"}, "notes_on_the_results": {"notes": ["Relaxing moves the nearest atoms: 3 Sb by 0.01 Å outwards. The distances that shorten by 0.4 Å or more, to under 3.6 Å, are 6 Hg–Hg from 3.86 to 3.35 Å.", "The vacancy is set against the supercell relaxed without it, which lies 0.05 eV under the undistorted crystal. One Hg lies 7.9 Å away, about as far as the supercell reaches, yet its bond to one Hg, which is 5.7 Å from the defect, goes from 3.92 to 4.12 Å. So the distortion may be that of the defect and its copies together, and a lone one's may differ. A learned potential (PET-OMat) gave DFT its first guess. It also pushed the atoms around this vacancy to look for other minima, and the lowest that it reached in that way led DFT to a higher form. From the undistorted crystal, DFT reached the same energy. Also relaxed: the same site from a pushed guess, 0.38 eV higher (its largest move is As's 2.23 Å and its shortest new contact is As–Sb at 2.72 Å). That comparison is only on the relaxation's coarser k-points.", "The remaining notes are on the crystal's structure and ground state.", "The crystal's strongest bonds, judged by their lengths, formed layers before its relaxation, and now form a three-dimensional network."]}, "run_times": {"this_property": ["The learned potential PET-OMat, relaxations of a supercell with a vacancy (47 atoms, 1 defect position): 34 s on 16 vCPUs (AMD EPYC).", "r²SCAN+rVV10 relaxation in a fixed cell, 4 runs (3×3×3 k-mesh): from 78 s (47 atoms, 8 steps) to 5.2 min (47 atoms, 12 steps) on 16 vCPUs (Intel Xeon), summing to 11 min.", "r²SCAN+rVV10 single point, 2 runs (3 atoms): 7 s (432 k-points) and 13 s (1,728 k-points) on 4 vCPUs (Intel Xeon 6975P-C).", "r²SCAN+rVV10 single point, 3 runs: from 54 s (47 atoms, 3×3×3 k-mesh) to 3.2 min (48 atoms, 108 k-points) on 16 vCPUs (Intel Xeon), summing to 6.2 min.", "Together these used 4.6 vCPU-hours.", "Its runs, timed or not, include those on the perfect crystal, but not any shared ones behind its element's energy."]}}